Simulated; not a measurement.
{"material": "amorphous Ti₀.₉Ta₀.₁O₁.₇₆N₀.₂ on GaN", "family": "amorphous insulators on GaN and silicon carbide", "design": {"channel": "GaN", "host": "Ti", "guest": "Ta", "share": 0.1, "nitrogen": 0.1}, "what": "one cell of amorphous Ti₀.₉Ta₀.₁O₁.₇₆N₀.₂", "formula": "Ta4Ti32N8O62", "method": "Quenched from the melt with the learned potential PET-MAD, which also gave the vibrations, and relaxed with its cell in r²SCAN (our DFT code). The gap with vibrations is from one snapshot, so its difference from the gap at rest is noisy. A gap is at Γ. It passes over one filled level for every 20 anions, and up to as many empty ones that are spread over fewer than ten atoms. Our DFT code is version 0.2.0, and VASP is version 6.6.1, in our patched build r10. PET-MAD gives forces in two ways, as the gradient of its energy and by a quicker direct prediction, which needn't agree with it. This cell was quenched with the gradient, and the glasses in the method's own check against measurements with the direct forces. The optical permittivity is from r²SCAN in VASP.", "check_against_measurements": {"summary": "Barriers for holes were compared with 18 photoemission values from three groups, mostly of simple oxides on GaN. A change of insulator within one group's values was 0.63 eV off, against 1.03 eV for predicting no change, but among the metal oxides alone it was hardly better than predicting no change. Barriers for electrons failed the same check (1.6 eV off, no better than no change), and oxynitrides, the interface's own dipole and the other properties are unchecked.", "properties": {"barrier for holes": {"bar": "missed, with an error in a change of 0.63 eV, where 0.5 was allowed and predicting no change gives 1.03", "least_change_taken_as_resolved": "0.65 eV"}}, "failed": {"barrier for electrons": "an error in a change of 1.63 eV, against a bar of 0.50 and 1.60 for predicting no change"}}, "known_limit": "Against 12 measured cases on GaN and SiC, ten of this method's conduction edges were within about 0.8 eV, as often high as low. MgO's was about 3 eV too low, and that of an oxide of Al and Ti 1.5 eV too high. So a change in the barrier for electrons between insulators was no better than predicting none.", "caveats": ["By our own rule, a cell is partly crystallised if its cations' strongest Bragg peak is over half a perfect crystal's. Glassy ones have 0.15 to 0.4 of it, and some lie between.", "The hybrid's gaps of these glasses can miss those of real films by about 2 eV either way. Silica's is 9.9 eV against a measured 8.9 (Afanas'ev and Stesmans, 2000), and MgO's barriers on GaN are 2.3 eV for holes and 0.1 for electrons, against a measured 1.2 and 2.8 (Supardan and colleagues, 2019)."], "quench_ps": 13.8, "partly_crystallised": false, "density_g_cm3": 4.039, "optical_permittivity_zz": 5.106, "gap_ev": {"r2scan": 2.739, "hse06": 3.732, "dielectric_dependent_pbe0": 4.025, "dielectric_dependent_pbe0_with_vibrations": 3.9}, "cations": {"Ta": {"anions_around": 5.25, "median_bond_angstrom": 1.924}, "Ti": {"anions_around": 5.281, "median_bond_angstrom": 1.927}}, "largest_force_left_ev_angstrom": 0.041, "structure_from_learned_potential": {"lattice_angstrom": [[11.18, 0.0, 0.0], [0.0, 11.18, 0.0], [0.0, 0.0, 11.18]], "sites_fractional": [["O", 0.1172, 0.3124, 0.1836], ["Ti", 0.5514, 0.3842, 0.8166], ["O", 0.8133, 0.5753, 0.9987], ["O", 0.6712, 0.0586, 0.7862], ["Ti", 0.7221, 0.9116, 0.4723], ["Ti", 0.6554, 0.5953, 0.4099], ["Ti", 0.1421, 0.7802, 0.574], ["Ti", 0.6455, 0.2218, 0.0834], ["Ti", 0.9358, 0.1753, 0.7965], ["Ti", 0.9217, 0.7704, 0.198], ["O", 0.2314, 0.7178, 0.4598], ["O", 0.1399, 0.9825, 0.9114], ["O", 0.8889, 0.034, 0.8785], ["O", 0.0395, 0.8887, 0.7235], ["O", 0.8707, 0.9182, 0.2361], ["O", 0.2612, 0.9014, 0.6454], ["O", 0.4479, 0.0436, 0.6857], ["Ti", 0.4407, 0.4364, 0.6015], ["O", 0.4601, 0.7666, 0.6585], ["O", 0.9078, 0.5614, 0.7649], ["O", 0.3674, 0.0293, 0.452], ["N", 0.8394, 0.0428, 0.4546], ["O", 0.2272, 0.7839, 0.241], ["Ti", 0.5116, 0.098, 0.8277], ["O", 0.3438, 0.1306, 0.8635], ["N", 0.711, 0.2029, 0.2491], ["O", 0.5607, 0.2411, 0.913], ["O", 0.0025, 0.8072, 0.0562], ["O", 0.3283, 0.8504, 0.9041], ["N", 0.9608, 0.1817, 0.3092], ["O", 0.7278, 0.0864, 0.0474], ["O", 0.1375, 0.5425, 0.8951], ["Ti", 0.5654, 0.8384, 0.2813], ["Ti", 0.4558, 0.5683, 0.1681], ["Ti", 0.7655, 0.492, 0.1522], ["O", 0.4875, 0.2058, 0.1348], ["O", 0.8035, 0.3011, 0.4845], ["O", 0.3871, 0.6838, 0.081], ["O", 0.1849, 0.7121, 0.7419], ["Ti", 0.1066, 0.128, 0.2111], ["O", 0.5378, 0.3159, 0.6726], ["Ti", 0.0222, 0.3628, 0.3067], ["O", 0.2422, 0.1279, 0.0984], ["O", 0.5234, 0.2581, 0.4337], ["O", 0.3297, 0.5736, 0.3043], ["O", 0.5362, 0.9783, 0.9448], ["O", 0.7295, 0.3619, 0.0519], ["Ti", 0.8234, 0.068, 0.2853], ["Ta", 0.1182, 0.4378, 0.0248], ["O", 0.3055, 0.2378, 0.3059], ["Ti", 0.2109, 0.1536, 0.9354], ["Ti", 0.3947, 0.6436, 0.4347], ["Ti", 0.206, 0.8682, 0.793], ["O", 0.599, 0.941, 0.5604], ["O", 0.9675, 0.3986, 0.9866], ["Ti", 0.1604, 0.6357, 0.2864], ["Ti", 0.1803, 0.4094, 0.524], ["O", 0.4219, 0.9109, 0.1894], ["Ti", 0.9969, 0.9509, 0.9835], ["O", 0.7905, 0.6727, 0.1843], ["N", 0.5557, 0.7266, 0.9084], ["Ti", 0.6982, 0.699, 0.0168], ["Ti", 0.8193, 0.4553, 0.8747], ["O", 0.0201, 0.6677, 0.6002], ["N", 0.6672, 0.461, 0.3014], ["O", 0.0645, 0.903, 0.4934], ["Ti", 0.4356, 0.9232, 0.5832], ["Ti", 0.3041, 0.9046, 0.3057], ["O", 0.8992, 0.4392, 0.2405], ["O", 0.7974, 0.5775, 0.5012], ["Ta", 0.674, 0.307, 0.3737], ["O", 0.6824, 0.7667, 0.3986], ["O", 0.0126, 0.7036, 0.3116], ["Ti", 0.7189, 0.9848, 0.9206], ["Ti", 0.0766, 0.5764, 0.7468], ["O", 0.0093, 0.0641, 0.0958], ["Ta", 0.4537, 0.8259, 0.0114], ["Ti", 0.3743, 0.1924, 0.4418], ["Ti", 0.3425, 0.269, 0.1436], ["O", 0.0614, 0.2962, 0.4735], ["O", 0.839, 0.8341, 0.5794], ["O", 0.6039, 0.5649, 0.0922], ["O", 0.3085, 0.2988, 0.5529], ["Ti", 0.9249, 0.1926, 0.4821], ["O", 0.1193, 0.486, 0.3821], ["N", 0.6705, 0.4966, 0.8212], ["Ti", 0.9568, 0.9507, 0.5984], ["O", 0.7018, 0.6925, 0.6935], ["N", 0.5325, 0.5551, 0.5158], ["O", 0.5273, 0.6583, 0.3006], ["O", 0.607, 0.8096, 0.122], ["Ta", 0.548, 0.6532, 0.7512], ["O", 0.1769, 0.0149, 0.2961], ["O", 0.2412, 0.3193, 0.9884], ["O", 0.8402, 0.3003, 0.8048], ["O", 0.389, 0.4248, 0.1338], ["O", 0.3063, 0.5232, 0.5341], ["O", 0.4279, 0.8212, 0.4094], ["O", 0.1279, 0.5562, 0.1473], ["Ti", 0.8455, 0.6617, 0.6239], ["O", 0.1162, 0.4441, 0.667], ["O", 0.0807, 0.2106, 0.8455], ["O", 0.652, 0.9707, 0.3207], ["O", 0.7776, 0.8332, 0.9521], ["O", 0.9627, 0.1222, 0.6381], ["N", 0.4423, 0.5064, 0.7539]]}, "structure_after_r2scan": {"lattice_angstrom": [[11.328, -0.067, -0.178], [-0.067, 11.049, 0.387], [-0.178, 0.387, 11.053]], "sites_fractional": [["O", 0.1228, 0.303, 0.1779], ["Ti", 0.5416, 0.3922, 0.8448], ["O", 0.8087, 0.5831, 0.9976], ["O", 0.6683, 0.0835, 0.7833], ["Ti", 0.7156, 0.9093, 0.4746], ["Ti", 0.6521, 0.5883, 0.4223], ["Ti", 0.1445, 0.7816, 0.5609], ["Ti", 0.6496, 0.2233, 0.0914], ["Ti", 0.9374, 0.1886, 0.7944], ["Ti", 0.92, 0.7729, 0.1898], ["O", 0.2339, 0.7444, 0.4365], ["O", 0.1645, 0.9817, 0.9127], ["O", 0.8835, 0.0489, 0.8804], ["O", 0.0251, 0.8896, 0.7704], ["O", 0.8753, 0.9177, 0.2329], ["O", 0.2529, 0.9089, 0.6408], ["O", 0.4429, 0.0544, 0.673], ["Ti", 0.4259, 0.4349, 0.618], ["O", 0.4486, 0.7615, 0.6475], ["O", 0.9085, 0.5658, 0.7703], ["O", 0.3672, 0.0262, 0.4468], ["N", 0.834, 0.0392, 0.4509], ["O", 0.2238, 0.7833, 0.205], ["Ti", 0.5144, 0.1325, 0.7991], ["O", 0.3549, 0.1426, 0.864], ["N", 0.7128, 0.2098, 0.2584], ["O", 0.5688, 0.2418, 0.9317], ["O", 0.9946, 0.8097, 0.0437], ["O", 0.338, 0.8465, 0.8867], ["N", 0.9635, 0.1725, 0.2985], ["O", 0.7325, 0.0862, 0.0673], ["O", 0.1493, 0.5403, 0.8819], ["Ti", 0.5639, 0.8358, 0.2765], ["Ti", 0.4563, 0.567, 0.1705], ["Ti", 0.7643, 0.4951, 0.1641], ["O", 0.4937, 0.2126, 0.1472], ["O", 0.8169, 0.2935, 0.4896], ["O", 0.3917, 0.6838, 0.0759], ["O", 0.1787, 0.7132, 0.7266], ["Ti", 0.1037, 0.1153, 0.2009], ["O", 0.5119, 0.2978, 0.7101], ["Ti", 0.0304, 0.352, 0.2976], ["O", 0.2516, 0.1238, 0.1047], ["O", 0.5319, 0.2467, 0.4554], ["O", 0.3284, 0.5783, 0.3063], ["O", 0.5403, 0.9843, 0.9399], ["O", 0.7397, 0.3671, 0.0501], ["Ti", 0.821, 0.0657, 0.2771], ["Ta", 0.1269, 0.4339, 0.0178], ["O", 0.3172, 0.2426, 0.3149], ["Ti", 0.2222, 0.1514, 0.9345], ["Ti", 0.3947, 0.6451, 0.4362], ["Ti", 0.2066, 0.8659, 0.7902], ["O", 0.5945, 0.9447, 0.558], ["O", 0.9744, 0.4018, 0.9819], ["Ti", 0.1629, 0.6348, 0.2679], ["Ti", 0.1759, 0.4053, 0.5217], ["O", 0.4237, 0.9044, 0.1774], ["Ti", 0.0084, 0.9491, 0.9534], ["O", 0.7921, 0.6674, 0.1881], ["N", 0.5548, 0.7282, 0.9034], ["Ti", 0.6932, 0.7016, 0.013], ["Ti", 0.8122, 0.4481, 0.8951], ["O", 0.0132, 0.676, 0.5904], ["N", 0.6715, 0.4592, 0.316], ["O", 0.0545, 0.9155, 0.5188], ["Ti", 0.4332, 0.9283, 0.5789], ["Ti", 0.2976, 0.8888, 0.2927], ["O", 0.9026, 0.4322, 0.2393], ["O", 0.7915, 0.5653, 0.5184], ["Ta", 0.6786, 0.2982, 0.3887], ["O", 0.6819, 0.762, 0.407], ["O", 0.0204, 0.7022, 0.2998], ["Ti", 0.712, 0.0014, 0.9277], ["Ti", 0.0708, 0.5724, 0.7362], ["O", 0.0252, 0.0573, 0.0755], ["Ta", 0.4595, 0.8355, 0.0053], ["Ti", 0.3797, 0.1906, 0.4563], ["Ti", 0.3476, 0.2654, 0.1489], ["O", 0.0707, 0.2818, 0.4668], ["O", 0.8347, 0.8366, 0.5931], ["O", 0.6028, 0.559, 0.097], ["O", 0.309, 0.3008, 0.5579], ["Ti", 0.9294, 0.1802, 0.4755], ["O", 0.1236, 0.4809, 0.3732], ["N", 0.665, 0.4931, 0.823], ["Ti", 0.9507, 0.947, 0.6274], ["O", 0.6933, 0.6936, 0.6883], ["N", 0.5257, 0.5443, 0.5257], ["O", 0.5281, 0.6537, 0.3059], ["O", 0.6084, 0.8046, 0.1203], ["Ta", 0.5443, 0.6547, 0.7507], ["O", 0.1755, 0.998, 0.2965], ["O", 0.2482, 0.3186, 0.9852], ["O", 0.8415, 0.3116, 0.8058], ["O", 0.3802, 0.4288, 0.1351], ["O", 0.2987, 0.5308, 0.5427], ["O", 0.4342, 0.8204, 0.3994], ["O", 0.1307, 0.5526, 0.1353], ["Ti", 0.8393, 0.6587, 0.6323], ["O", 0.1007, 0.4397, 0.6561], ["O", 0.0839, 0.2113, 0.8462], ["O", 0.6537, 0.9678, 0.3131], ["O", 0.7644, 0.8463, 0.9483], ["O", 0.9575, 0.1191, 0.6426], ["N", 0.4335, 0.508, 0.7649]]}, "run_times": ["r²SCAN and HSE06 on the channel's crystal in our DFT code (4 atoms): 11 s on 16 vCPUs (Intel Xeon).", "melt and quench of the insulator on the channel with PET-MAD, 10 runs (286 atoms): 1,204 to 2,540 s each on 16 vCPUs (AMD EPYC, Intel Xeon).", "r²SCAN relaxation of the stack in our DFT code, 10 runs (376 atoms): 294 to 1,005 s each on 16 vCPUs (AMD EPYC, Intel Xeon).", "melt, quench and vibrations of the glass with PET-MAD, on its energy's gradient, 6 runs (106 atoms): 3,143 to 3,924 s each on 4 vCPUs (AMD EPYC).", "r²SCAN relaxation of the glass in our DFT code, 6 runs (106 atoms): 143 to 708 s each on 16 vCPUs (AMD EPYC, Intel Xeon).", "levels of the glass in our DFT code, once with HSE06 and twice with dielectric-dependent PBE0, 6 runs (106 atoms): 337 to 594 s each on 16 vCPUs (AMD EPYC)."]}